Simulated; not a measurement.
{"formula": "HfNbGaC", "space_group": "P-3m1", "property": "surface energy and work function", "of": {"face": "(1 0 -1 1)", "termination": "half a plane of C, with Ga at 0.21 Å beneath it as cut"}, "method": {"name": "r²SCAN on a slab", "program": "dft", "known_error": "In our r²SCAN tests, work functions were 0.2 eV too low on average and up to 0.7 (37 faces of 16 crystals), and five elements' mean surface energies within 21% of measurement; compounds' are untested."}, "notes": ["The surface stress is rough: in our test on one face of a metal, it went from 0.8 to 1.9 N/m with the mesh and the thickness.", "The cut leaves half of one plane on each side, and a face that ends in a whole plane can have very different values.", "The cut breaks 13.3 Nb–Nb (3.01 to 3.21 Å), 11.1 Hf–Hf (3.14 to 3.21 Å), 8.9 Ga–Ga (3.21 Å), 6.7 Hf–C (2.25 Å), 4.4 Hf–Ga (2.91 Å), 4.4 Nb–C (2.20 Å) and 4.4 Nb–Ga (2.85 Å) bonds per nm², for the two new faces together.", "The slab is bare and stoichiometric. A learned potential (PET-OMat) chose its cut and starting positions, from which r²SCAN relaxed it. A reconstruction may have been missed, and no other thickness was tried.", "The values leave out spin–orbit coupling."], "structure": {"cell": {"a": 3.209, "c": 13.731}, "sites": [["Hf", "2d", "1/3", "2/3", 0.0924], ["Nb", "2d", "1/3", "2/3", 0.4136], ["Ga", "2d", "1/3", "2/3", 0.7442], ["C", "1a", 0, 0, 0], ["C", "1b", 0, 0, 0.5]], "relaxed_in": "r²SCAN", "starting_structure": "a calculated one, made by putting other elements into a structure from the Materials Project or the Crystallography Open Database and relaxing it with the learned potential PET-OMat", "slab": {"atoms": 64, "thickness_A": 10.9, "surface_cell": {"a": 6.42, "b": 14.1, "gamma": 83.5}}}, "values": {"surface_energy_J_per_m2": 2.21, "work_function_eV": 4.23, "tensile_surface_stress_averaged_over_directions_N_per_m": 0.7, "outer_atoms_move_out_from_slab_middle_A": {"C": -0.19}}, "ground_state": {"method": "r²SCAN", "program": "dft", "energy_above_hull_meV_per_atom": 35, "magnetic_order": "none"}, "notes_on_the_results": {"notes": ["Another cut of this face gives 2.23 J/m², as the mean of its two sides."]}, "run_times": {"this_property": ["The learned potential PET-OMat, first guess at the structure, which DFT may not use (8 atoms): 8 s on 4 vCPUs (AMD EPYC).", "The learned potential PET-OMat, screening and relaxations of candidate slabs, 3 runs (at most 112 atoms): from 48 s (1 face) to 5.8 min (14 faces) on 16 vCPUs, summing to 8.1 min.", "r²SCAN relaxation in a fixed cell (8 atoms, 144 k-points, cell with vacuum, 5 steps): 20 s on 4 vCPUs (Intel Xeon 6975P-C).", "r²SCAN relaxation in a fixed cell, 3 runs (cell with vacuum): from 40 s (32 atoms, 36 k-points, 7 steps) to 2.1 min (64 atoms, 18 k-points, 7 steps) on 16 vCPUs (AMD EPYC), summing to 3.8 min.", "r²SCAN single point, 4 runs (8 atoms): from 27 s (289 k-points, cell with vacuum) to 4.2 min (1,632 k-points) on 4 vCPUs (Intel Xeon), summing to 7.1 min.", "r²SCAN single point, 4 runs: from 47 s to 4.6 min (both of those: 32 atoms, 68 k-points, cell with vacuum) on 16 vCPUs, summing to 9.7 min.", "Together these used 6.3 vCPU-hours.", "These runs were for 4 cuts of its faces together."]}}